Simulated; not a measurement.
{"title": "The residual resistivity of Ir (fcc) with Ti on sites of Ir, 5.8 for each 100 of all its sites", "composition, at.%": {"Ir": 94.2, "Ti": 5.8}, "the perfect crystal": "Ir (fcc), Fm-3m (225)", "series": ["The residual resistivity of Ir (fcc) with Ti on sites of Ir", "The residual resistivity of Ir (fcc) with defects, about 6 for each 100 of all the crystal's sites", "The residual resistivity of metals with Ti on sites of the host, about 6 for each 100 of all the crystal's sites"], "method": "The Kubo–Greenwood formula, summed by our own script on the levels and velocities of plane-wave PAW DFT in VASP 6.6.1, in r²SCAN, PBEsol and LDA, all on structures that PBEsol relaxed at 400 eV on 2×2×2 k-points. Each method has one self-consistent run on each cell, on 8 other inequivalent k-points, at 400 eV, with a Gaussian smearing of 0.1 eV and the PBE PAW datasets Ti_pv and Ir. The runs have no spin, and no moments were tried. A periodic cell conducts perfectly by itself, so each one's conductivity, as a mean over directions, was summed with an added scattering rate η of 0.1 to 0.5 eV (a Lorentzian's half width), and fitted to 1/(ρ + aη) + cη. The result is the cells' mean ρ, and the extrapolation is our own. The atoms are at rest, so it leaves out phonons, as well as grain boundaries, surfaces, spin–orbit coupling and localisation beyond the cell.", "structures found by": "Three supercells of different shapes each had 208 Ir sites. In each, 12 random Ir atoms were replaced by Ti. Each cell was shaken and relaxed on the learned potential PET-MAD, and PBEsol then relaxed its atoms and its cell. The disorder is frozen in, and wasn't annealed. We didn't calculate whether the crystal would hold so much, or would hold it in this form, so a real film may instead have other defects, clusters or a second phase.", "our tests": "We compared about 680 of our results with about 3 defects for each 100 sites, in PBEsol, with the dilute limit by another method and program, which they needn't match exactly. In hosts with ample carriers, about 530 defects with no spin gave a median of 0.99 times that limit, with four fifths between 0.78 and 1.22 times, and all between 0.3 and 2.5. Another 70 weak scatterers, whose limit is under 5 µΩ·cm, gave 0.8 to 2.3 times, and 34 that were run with spin 0.2 to 1.9. In semimetals and other hosts with few carriers, 46 gave 0.1 to 3.3 times. That leaves out the cases that we call unresolved and ten whose guests lay in another place, and no larger amount was compared. The functionals share these errors, so their spread is no bound on them.", "lab check": "This method narrowly passed its lab check on crystals. r²SCAN (or PBEsol, for three with moments) was off by a factor of 1.32 on average, where our limit for passing is 1.35, against the measured residual resistivities of 21 crystals with 2 to 26% of vacancies or solutes. It gave 0.6 to 1.3 times the measured value, but 3.5 times for one nitride whose perfect crystal is unstable. It put in the right order all ten pairs that differ only in amount, and whose measured values differ by over 20%. None had interstitials or exchanged atoms, and none was of NiAl, TiN, Ru, Mo, Rh or Ir.", "doubts": ["Spin–orbit coupling, which these values lack, raised the resistivity of a lone defect of their sort by 22% in our other runs."], "results": {"r²SCAN": {"the residual resistivity, in µΩ·cm": 19.3, "the same from each cell alone, µΩ·cm": [20.2, 19.5, 18.2], "the same from η of 0.2 to 0.6 eV, µΩ·cm": 20.2, "the same for the perfect crystal, which should give zero, µΩ·cm": 0.1, "states at the Fermi level, per eV and atom": 0.81, "the perfect crystal's states there": 0.81}, "PBEsol": {"the residual resistivity, in µΩ·cm": 18.5, "the same from each cell alone, µΩ·cm": [19.0, 19.1, 17.5], "the same from η of 0.2 to 0.6 eV, µΩ·cm": 19.4, "the same for the perfect crystal, which should give zero, µΩ·cm": 0.1, "states at the Fermi level, per eV and atom": 0.86, "the perfect crystal's states there": 0.84}, "LDA": {"the residual resistivity, in µΩ·cm": 18.3, "the same from each cell alone, µΩ·cm": [19.0, 18.5, 17.4], "the same from η of 0.2 to 0.6 eV, µΩ·cm": 19.2, "the same for the perfect crystal, which should give zero, µΩ·cm": 0.1, "states at the Fermi level, per eV and atom": 0.86, "the perfect crystal's states there": 0.84}}, "the methods' range, as % of their mean": 5, "the resistivity over the number of defects for each 100 of all the sites, µΩ·cm": {"r²SCAN": 3.3, "PBEsol": 3.2, "LDA": 3.2}, "each element's rough share of the states at the Fermi level within the atoms' spheres, in r²SCAN, %": {"Ir": 97, "Ti": 3}, "the relaxed cells, in PBEsol": {"density, g/cm³": 21.6, "the perfect crystal's density, g/cm³": 22.6, "swelling over the perfect crystal with as many sites, % by volume (unsure by 0.5 points or more)": 0.1, "the largest principal strain of any cell against the perfect crystal, at equal volumes, % (unsure by up to 2 points)": 0.1, "rms move of the atoms from their sites, Å": 0.03, "shortest and typical distance from an atom of the first element to the nearest of the second, Å": {"Ti–Ti": [2.83, 3.47], "Ti–Ir": [2.6, 2.65], "Ir–Ir": [2.64, 2.69]}}, "the first cell": {"vectors, Å": [[3.837, -9.585, 9.593], [3.83, -7.668, -11.51], [13.427, 5.755, 0.005]], "atoms, Å": [["Ti", 17.27, -11.51, -1.91], ["Ti", 9.6, -7.67, -5.75], ["Ti", 11.47, -11.45, -0.09], ["Ti", 15.34, -7.66, 0.0], ["Ti", 13.51, -11.46, 1.97], ["Ti", 7.63, -3.91, -7.63], ["Ti", 5.74, -9.59, -3.83], ["Ti", 15.35, 0.0, -3.81], ["Ti", 15.33, 0.01, -0.01], ["Ti", 7.68, -1.92, -1.91], ["Ti", 7.62, -3.83, 3.78], ["Ti", 9.63, -3.83, 5.81], ["Ir", 17.25, -3.84, -9.59], ["Ir", 17.26, -5.75, -7.68], ["Ir", 17.28, -7.63, -5.76], ["Ir", 15.36, -11.51, -3.85], ["Ir", 17.26, -9.58, -3.82], ["Ir", 19.19, -7.67, -3.84], ["Ir", 15.35, -13.41, -1.92], ["Ir", 19.16, -9.59, -1.91], ["Ir", 11.51, -5.74, -9.57], ["Ir", 13.41, -3.82, -9.59], ["Ir", 15.33, -1.92, -9.59], ["Ir", 9.59, -9.58, -7.7], ["Ir", 11.5, -7.7, -7.67], ["Ir", 13.43, -5.78, -7.65], ["Ir", 15.32, -3.85, -7.7], ["Ir", 9.6, -11.49, -5.75], ["Ir", 11.51, -9.61, -5.76], ["Ir", 13.42, -7.68, -5.75], ["Ir", 15.34, -5.75, -5.73], ["Ir", 17.27, -3.83, -5.74], ["Ir", 9.61, -13.43, -3.84], ["Ir", 11.52, -11.49, -3.83], ["Ir", 13.43, -9.58, -3.83], ["Ir", 15.33, -7.69, -3.82], ["Ir", 17.27, -5.74, -3.82], ["Ir", 9.58, -15.33, -1.91], ["Ir", 11.51, -13.42, -1.9], ["Ir", 13.42, -11.5, -1.9], ["Ir", 15.34, -9.57, -1.92], ["Ir", 17.25, -7.68, -1.9], ["Ir", 15.33, -11.48, -0.01], ["Ir", 17.26, -9.58, 0.02], ["Ir", 19.18, -7.68, 0.02], ["Ir", 5.72, -7.67, -9.6], ["Ir", 7.67, -5.73, -9.58], ["Ir", 9.53, -3.76, -9.55], ["Ir", 5.76, -9.57, -7.65], ["Ir", 7.67, -7.64, -7.66], ["Ir", 9.59, -5.74, -7.67], ["Ir", 11.48, -3.83, -7.68], ["Ir", 13.41, -1.91, -7.67], ["Ir", 15.34, 0.0, -7.66], ["Ir", 5.75, -11.51, -5.75], ["Ir", 7.68, -9.59, -5.76], ["Ir", 11.49, -5.76, -5.76], ["Ir", 13.44, -3.82, -5.75], ["Ir", 15.33, -1.91, -5.74], ["Ir", 7.63, -11.48, -3.85], ["Ir", 9.58, -9.58, -3.86], ["Ir", 11.47, -7.65, -3.87], ["Ir", 13.43, -5.75, -3.83], ["Ir", 15.35, -3.83, -3.85], ["Ir", 7.66, -13.41, -1.93], ["Ir", 9.57, -11.51, -1.89], ["Ir", 11.51, -9.58, -1.93], ["Ir", 13.44, -7.63, -1.89], ["Ir", 15.36, -5.75, -1.91], ["Ir", 17.26, -3.83, -1.91], ["Ir", 7.65, -15.35, 0.01], ["Ir", 9.6, -13.41, 0.01], ["Ir", 13.43, -9.58, 0.0], ["Ir", 17.26, -5.75, 0.0], ["Ir", 15.34, -9.57, 1.91], ["Ir", 17.28, -7.64, 1.94], ["Ir", 3.83, -7.69, -7.65], ["Ir", 5.77, -5.73, -7.7], ["Ir", 5.75, -7.69, -5.75], ["Ir", 7.66, -5.78, -5.75], ["Ir", 9.58, -3.84, -5.77], ["Ir", 11.52, -1.93, -5.76], ["Ir", 13.43, 0.01, -5.74], ["Ir", 7.66, -7.68, -3.82], ["Ir", 9.59, -5.75, -3.83], ["Ir", 11.5, -3.85, -3.82], ["Ir", 13.45, -1.9, -3.81], ["Ir", 5.75, -11.5, -1.93], ["Ir", 7.66, -9.58, -1.93], ["Ir", 9.59, -7.67, -1.93], ["Ir", 11.53, -5.78, -1.92], ["Ir", 13.42, -3.83, -1.91], ["Ir", 15.34, -1.91, -1.91], ["Ir", 7.68, -11.49, 0.0], ["Ir", 9.62, -9.59, 0.01], ["Ir", 11.51, -7.68, 0.01], ["Ir", 13.44, -5.77, 0.01], ["Ir", 15.32, -3.84, 0.04], ["Ir", 7.68, -13.43, 1.92], ["Ir", 9.63, -11.52, 1.91], ["Ir", 11.53, -9.63, 1.91], ["Ir", 13.43, -7.68, 1.92], ["Ir", 15.35, -5.76, 1.92], ["Ir", 17.26, -3.83, 1.92], ["Ir", 13.43, -9.58, 3.84], ["Ir", 15.35, -7.66, 3.83], ["Ir", 17.26, -5.76, 3.84], ["Ir", 3.83, -5.75, -5.74], ["Ir", 5.74, -3.82, -5.75], ["Ir", 7.69, -1.93, -5.78], ["Ir", 3.83, -7.67, -3.83], ["Ir", 5.76, -5.75, -3.85], ["Ir", 7.66, -3.82, -3.84], ["Ir", 9.58, -1.92, -3.84], ["Ir", 11.5, 0.0, -3.85], ["Ir", 13.43, 1.91, -3.83], ["Ir", 5.73, -7.67, -1.91], ["Ir", 7.66, -5.74, -1.92], ["Ir", 9.57, -3.81, -1.91], ["Ir", 11.51, -1.91, -1.93], ["Ir", 13.43, 0.01, -1.91], ["Ir", 5.78, -9.59, -0.01], ["Ir", 7.65, -7.66, -0.02], ["Ir", 9.59, -5.75, 0.0], ["Ir", 11.49, -3.83, -0.01], ["Ir", 13.43, -1.91, 0.0], ["Ir", 5.77, -11.49, 1.9], ["Ir", 7.67, -9.56, 1.92], ["Ir", 9.58, -7.67, 1.91], ["Ir", 11.5, -5.75, 1.93], ["Ir", 13.43, -3.84, 1.91], ["Ir", 15.34, -1.91, 1.91], ["Ir", 7.66, -11.5, 3.84], ["Ir", 9.6, -9.59, 3.83], ["Ir", 11.5, -7.66, 3.85], ["Ir", 13.42, -5.75, 3.84], ["Ir", 15.34, -3.83, 3.87], ["Ir", 13.45, -7.68, 5.76], ["Ir", 15.33, -5.72, 5.77], ["Ir", 17.28, -3.83, 5.74], ["Ir", 1.94, -3.84, -5.72], ["Ir", 3.81, -3.85, -3.82], ["Ir", 5.76, -1.9, -3.81], ["Ir", 7.67, 0.0, -3.82], ["Ir", 3.8, -5.77, -1.91], ["Ir", 5.75, -3.83, -1.92], ["Ir", 9.59, 0.0, -1.92], ["Ir", 11.53, 1.94, -1.91], ["Ir", 13.42, 3.83, -1.91], ["Ir", 3.83, -7.67, 0.0], ["Ir", 5.76, -5.73, 0.03], ["Ir", 7.67, -3.82, 0.0], ["Ir", 9.59, -1.92, 0.0], ["Ir", 11.5, 0.0, 0.02], ["Ir", 13.46, 1.89, 0.0], ["Ir", 5.75, -7.67, 1.93], ["Ir", 7.67, -5.76, 1.95], ["Ir", 9.58, -3.83, 1.94], ["Ir", 11.52, -1.92, 1.94], ["Ir", 13.44, 0.0, 1.91], ["Ir", 5.75, -9.59, 3.84], ["Ir", 7.68, -7.65, 3.84], ["Ir", 9.57, -5.71, 3.85], ["Ir", 11.49, -3.83, 3.84], ["Ir", 13.41, -1.91, 3.84], ["Ir", 15.35, -0.01, 3.81], ["Ir", 5.76, -11.49, 5.74], ["Ir", 7.68, -9.57, 5.76], ["Ir", 9.6, -7.65, 5.75], ["Ir", 11.5, -5.75, 5.76], ["Ir", 13.42, -3.83, 5.77], ["Ir", 15.34, -1.91, 5.75], ["Ir", 11.51, -7.67, 7.68], ["Ir", 13.43, -5.75, 7.69], ["Ir", 15.33, -3.82, 7.69], ["Ir", 1.92, -3.85, -1.92], ["Ir", 3.85, -1.92, -1.91], ["Ir", 5.76, 0.01, -1.91], ["Ir", 3.81, -3.85, -0.02], ["Ir", 5.78, -1.9, -0.01], ["Ir", 7.67, 0.01, -0.02], ["Ir", 9.59, 1.93, 0.0], ["Ir", 11.48, 3.87, 0.0], ["Ir", 3.83, -5.75, 1.9], ["Ir", 5.76, -3.85, 1.91], ["Ir", 7.67, -1.92, 1.92], ["Ir", 9.61, 0.01, 1.89], ["Ir", 11.51, 1.92, 1.91], ["Ir", 3.82, -7.68, 3.82], ["Ir", 5.77, -5.74, 3.86], ["Ir", 9.57, -1.94, 3.85], ["Ir", 11.5, 0.02, 3.86], ["Ir", 5.74, -7.68, 5.75], ["Ir", 7.68, -5.71, 5.75], ["Ir", 11.5, -1.92, 5.77], ["Ir", 5.74, -9.6, 7.67], ["Ir", 7.65, -7.67, 7.67], ["Ir", 9.59, -5.75, 7.68], ["Ir", 1.92, -1.91, 0.01], ["Ir", 3.84, -0.01, -0.01], ["Ir", 5.74, 1.89, 0.02], ["Ir", 1.93, -3.84, 1.91], ["Ir", 3.82, -1.91, 1.94], ["Ir", 5.75, 0.01, 1.92], ["Ir", 3.85, -3.84, 3.84], ["Ir", 3.84, -5.75, 5.75], ["Ir", 3.84, -7.66, 7.68], ["Ir", 21.09, -11.5, -1.91]]}, "run_times": ["relaxations with the learned potential PET-MAD, and not DFT, 4 runs (208 atoms): 24 to 32 s each on 4 vCPUs (AMD EPYC).", "PBEsol relaxation, in VASP, 4 runs (208 atoms): 1,807 to 4,488 s each on 32 vCPUs (AMD EPYC, Intel Xeon).", "r²SCAN single point with optical matrix elements, in VASP, 6 runs (208 atoms): 3,081 to 10,127 s each on 32 vCPUs (AMD EPYC, Intel Xeon).", "PBEsol single point with optical matrix elements, in VASP, 6 runs (208 atoms): 2,370 to 7,860 s each on 32 vCPUs (AMD EPYC).", "LDA single point with optical matrix elements, in VASP, 6 runs (208 atoms): 1,721 to 7,662 s each on 32 vCPUs (AMD EPYC, Intel Xeon)."]}